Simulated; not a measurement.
{"formula": "Sr4Pt2Ga3", "space_group": "C2/m", "property": "Bader charges", "method": {"name": "r²SCAN, with Bader's analysis of the density", "program": "our DFT code", "known_error": "In our tests on over 100 crystals, our DFT code's and VASP's mean charges of an element differed by 0.01 e in the median, and by about 0.3 e at most, in perchlorates, where our DFT code's match a calculation with all the electrons."}, "notes": ["Sites are numbered by element in the order of the structure's list, and are given only where an element's atoms differ by 0.05 e or more.", "A Bader charge is not an oxidation state: in a salt it's usually smaller, and in an alloy it also counts how the atoms share the space.", "Our own script averages the atoms' charges, and gives any maximum of the density on a bond between two like atoms of a non-metal or metalloid to those atoms.", "Electrons between the atoms, as in an electride, count as an atom's unless the density has a maximum there.", "The values leave out spin–orbit coupling."], "structure": {"cell": {"a": 16.712, "b": 4.099, "c": 7.511, "beta": 108.54}, "sites": [["Sr", "4i", 0.2321, 0, 0.1893], ["Sr", "4i", 0.4236, 0, 0.6185], ["Pt", "4i", 0.4094, 0, 0.0488], ["Ga", "2a", 0, 0, 0], ["Ga", "4i", 0.0991, 0, 0.7511]], "relaxed_in": "r²SCAN", "starting_structure": "a calculated one from the Alexandria database"}, "values": {"mean_charges_e": {"Sr": 1.2, "Pt": -1.62, "Ga": -0.53}, "charges_of_unlike_sites_e": {"Ga1": 0.09, "Ga2": -0.84}, "mean_basin_volumes_Å3": {"Sr": 23.7, "Pt": 30.5, "Ga": 29.4}}, "ground_state": {"method": "r²SCAN", "program": "our DFT code", "energy_above_hull_meV_per_atom": 89, "magnetic_order": "none"}, "run_times": {"this_property": ["Our DFT code, r²SCAN single point with Bader charges (9 atoms, 432 k-points): 17 s on 16 vCPUs (AMD EPYC)."]}}